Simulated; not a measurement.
{"material": "amorphous Hf₄₈Zr₂₈Al₂₄ oxide", "family": "amorphous high-κ oxides", "design": {"base": "Hf", "second": "Al", "second_percent": 24, "third": "Zr", "third_percent": 28, "fourth": null, "fourth_percent": 0, "nitrogen": 0}, "nominal_atomic_percent": {"Al": 8.33, "Hf": 16.67, "O": 65.28, "Zr": 9.72}, "method": "The learned potential PET-MAD-S 1.6 cooled 6 melts of about 101 atoms (starting temperature 4200 to 4500 K) at 93 to 99 K/ps, with its pressure corrected to DFT's, to 45% of their starting temperature, and then to 300 K in a few ps. r²SCAN+rVV10 then relaxed each glass's atoms and volume at 0 K. Springs kept the hot anions from pairing. So fast a quench leaves more disorder than a real glass has, and the composition may really crystallise or unmix. VASP then calculated the cells in r²SCAN+rVV10 at one k-point, without spin. A cell counts as relaxed if no force is over 0.15 eV/Å. A learned potential proposes how the ions follow a strain or a field, and directions in which it slides are pinned. That can leave one cell's modulus a fifth too high. The moduli are Voigt's averages, an upper bound. Neighbours are counted within 1.32 times the cation's usual distance to its three nearest anions, and their means are over the cations. The mean bond length averages each kind of bond's median. The formation energy is from the elements' crystals and molecules, whose runs had their own cutoff and k-meshes, with no correction. The electrons' responses are plain r²SCAN's. The spectrum is of independent electrons on a finer mesh, with the empty bands raised by HSE06's shift. Tauc's line is fitted where α is 30,000 to 200,000 per cm, and no gap is given where it ends well below the cells' lowest transitions. The index is at 633 nm, from ε∞ in a finite field, with that spectrum's dispersion.", "check_against_measurements": {"summary": "Against measurements on dense films and bulk glasses of oxides and oxynitrides, this method's mean error, and its root-mean-square error in a change, were: density 1% low and 5% (45 cases); Young's modulus 18% low and 21% (29 cases); index 1% high and 3% (34 cases); dielectric constant κ 3% low and 37% (76 cases); Tauc gap 13% low and 23% (31 cases, and 1 with no value). Over amorphous materials of all sorts, they were 1% high and 2% for 50 bond lengths, and 1% high and 13% for 53 coordination numbers. No formation energy or thermal conductivity was compared.", "properties": {"density": {"bar": "met", "least_change_taken_as_resolved": "12%"}, "Young's modulus": {"bar": "missed, with an error in a change of 21% (23% among films), against a bar of 11% and 64% for predicting no change", "least_change_taken_as_resolved": "26%"}, "refractive index": {"bar": "missed, with an error in a change of 4.1% among films, against a bar of 3.5% and 19% for predicting no change", "least_change_taken_as_resolved": "7%"}, "dielectric constant κ": {"bar": "missed, with an error in a change of 37% (45% among films), against a bar of 15% and 90% for predicting no change", "least_change_taken_as_resolved": "57%"}, "Tauc gap": {"bar": "missed, with an error in a change of 23%, against a bar of 9% and 39% for predicting no change", "least_change_taken_as_resolved": "26%"}, "mean bond length": {"bar": "missed, with an error in a change of 2.7% among films, against a bar of 2% and 22% for predicting no change", "least_change_taken_as_resolved": "4%"}, "mean coordination number": {"bar": "missed, with an error in a change of 13% (15% among films), against a bar of 10% and 69% for predicting no change", "least_change_taken_as_resolved": "17%"}}}, "density_g_per_cm3": {"mean": 7.085, "standard_error": 0.072, "cells": 6}, "youngs_modulus_gpa": {"mean": 145.166, "standard_error": 4.453, "cells": 6}, "refractive_index": {"mean": 2.043, "standard_error": 0.015, "cells": 4}, "static_dielectric_constant": {"mean": 18.93, "standard_error": 1.088, "cells": 4}, "tauc_gap_ev": {"mean": 5.318, "standard_error": 0.065, "cells": 4}, "mean_coordination": {"mean": 6.062, "standard_error": 0.042, "cells": 6}, "mean_bond_length_angstrom": {"mean": 2.061, "standard_error": 0.005, "cells": 6}, "formation_energy_ev_per_atom": {"mean": -3.596, "standard_error": 0.004, "cells": 6}, "reuss_lower_bound_on_youngs_modulus_gpa": 131.716, "neighbours": {"Al": {"O": {"number": 4.52, "median_distance_angstrom": 1.8}}, "Hf": {"O": {"number": 6.535, "median_distance_angstrom": 2.107}}, "O": {"Al": {"number": 0.572, "median_distance_angstrom": 1.8}, "Hf": {"number": 1.671, "median_distance_angstrom": 2.107}, "Zr": {"number": 0.98, "median_distance_angstrom": 2.134}}, "Zr": {"O": {"number": 6.559, "median_distance_angstrom": 2.134}}}, "spectrum": {"note": "Near and below the gap it includes the defect states that so fast a quench leaves.", "photon_energy_ev": [4.3, 4.8, 5.3, 5.8, 6.3, 6.8, 7.3, 7.8, 8.3], "epsilon_2": [0.0, 0.0, 0.027, 0.303, 1.042, 2.403, 3.582, 4.402, 4.85]}, "notes_on_the_results": {"remarks": ["HSE06's highest filled and lowest empty levels at Γ, which may be a defect's, lie 5.04, 5.05, 5.31, 5.40 eV apart in the cells. It puts the six levels on each side of the gap 1.14 eV further apart, on average, than r²SCAN does.", "Tauc's line is fitted to the cells' mean r²SCAN spectrum of independent electrons, raised by that much, where α is 30,000 to 200,000 cm⁻¹. α first reaches 10,000 cm⁻¹ at 5.50 eV and 100,000 cm⁻¹ at 6.20 eV.", "The cells' own indices are 2.038, 2.085, 2.021, 2.027, and those cells' mean density is 7.074 g/cm³."]}, "run_times": ["melt and quench on the learned potential PET-MAD-S 1.6 (with VASP's single points, to correct its pressure), 6 runs (98 to 103 atoms): 3,127 to 8,820 s each on 4 vCPUs (AMD EPYC, Intel Xeon).", "r²SCAN+rVV10 relaxation in VASP, 6 runs (98 to 103 atoms): 404 to 671 s each on 16 vCPUs (AMD EPYC).", "r²SCAN response to a field in VASP, 4 runs (98 to 103 atoms): 853 to 1,927 s each on 16 vCPUs (AMD EPYC, Intel Xeon).", "r²SCAN+rVV10 force constants in VASP, 4 runs (98 to 103 atoms): 446 to 880 s each on 16 vCPUs (AMD EPYC, Intel Xeon).", "r²SCAN+rVV10 elastic constants in VASP, 6 runs (98 to 103 atoms): 687 to 3,142 s each on 16 vCPUs (AMD EPYC, Intel Xeon).", "HSE06 levels in VASP, 4 runs (98 to 103 atoms): 175 to 270 s each on 16 vCPUs (AMD EPYC, Intel Xeon).", "r²SCAN optical spectrum in VASP, 4 runs (98 to 103 atoms): 400 to 1,060 s each on 16 vCPUs (AMD EPYC, Intel Xeon)."]}